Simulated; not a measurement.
{"material": "amorphous SiO₂/largely crystalline HfO₂ with an oxide layer of Tl, at 3.6×10¹⁴ cations/cm²", "family": "thinner and thicker dipole layers between amorphous silica and largely crystalline hafnia", "design": {"dopant": "Tl", "codopant": null, "share": 50, "cations": 4}, "added_cations_1e14_per_cm2": {"Tl": 3.63}, "method": "Learned potentials made this structure. NEP89 quenched the two films, and PET-MAD relaxed them, and then, with every mass set to 25 u, melted the middle of the stack at 5000 K, held it at 3200 K for 4.5 ps, cooled it to 1400 K in 9 ps and then to 100 K, and relaxed it. r²SCAN at 500 eV (PAW, Γ point, dipole correction) then relaxed it for up to 12 steps, towards 0.12 eV/Å. Atoms tagged 0 stayed where the potentials put them, and those tagged 2 moved as one body. The undoped stacks' and crystalline oxides' values were calculated beforehand in the DFT code, with the same PAW files. A threshold shift is the vacuum step of a blank, which is the same stack with a layer of HfO₂, less this stack's. The blank's layer has as many cations as this one. What HSE06 adds to the blank is taken from a blank with eight. No cell was tested for whether bonds still join the silica to the hafnia.", "check_against_measurements": "At this dose the method failed its check. With La, Al and Y, mean shifts from the blank were 0.165 V off, where predicting no shift gives 0.166, though the three came out in the measured order. From the stack with no layer, which wasn't the check's zero, they were 0.05 V off. The measured values were interpolated or scaled from other doses, and the other elements and quantities are unchecked at this one. No measured shift was compared for Tl.", "limits": "There is no silicon channel, gate metal or fixed charge, and the layer was put at the interface by hand. The potentials have no explicit long-range electrostatics. PET-MAD's energies favour large dipoles more than r²SCAN's do, so it probably exaggerates differences between layers. The slab's free faces can set its gap. The melt's height is fixed by an assumed volume for each oxide, which the added thickness mostly repeats.", "note": "This is one small glass. Its step scatters from glass to glass by 0.6 to 1.2 V, depending on the layer, so only the mean of many is a prediction. A state's shares are as the DFT code divides it among the atoms, and another division would give other shares.", "zero_of_the_shifts": "The blank only adds HfO₂ to HfO₂, which should shift nothing, yet its vacuum step lies 0.21 ± 0.05 V from that of the stack with no layer, for an unknown cause. So the zero of these shifts is unsure by about that much, and those from the blank were mostly more negative than the measured ones.", "threshold_shift_of_all_cells_V": {"mean": -0.675, "standard_error": 0.078, "cells": 127, "mean_from_the_stack_with_no_layer": -0.463}, "r2SCAN": {"vacuum_step_hafnia_less_silica_eV": 0.034, "slab_gap_eV": 3.5, "highest_filled_state_shares": {"O": 0.63, "Si": 0.0, "Hf": 0.03, "Tl": 0.34}, "lowest_empty_state_shares": {"O": 0.36, "Si": 0.03, "Hf": 0.18, "Tl": 0.43}, "threshold_shift_V": -0.795, "largest_force_left_eV_per_angstrom": 0.109, "dopants": {"Tl": {"effective_coordination_number": 2.01, "oxygen_bond_angstrom": 2.465, "share_of_its_oxygens_on_Si": 0.17, "share_of_its_oxygens_on_Hf": 0.83}}, "Si_O_Si_bridges": 47, "oxygens_on_one_Si": 2, "O_O_bonds": 0}, "structure_from_the_learned_potentials": {"cell_angstrom": [10.5, 10.5, 28.0], "elements": "O Si O O O Si Si Si Si O O Si O O Si O O Si O O O Si O O O O O Si Si Si O O O O O Si O Si O Si O O O Si Si O O O Si Si O O Si O Si O O O O O O Si O O Si O O O O O O Si Hf O O Hf O Hf O Hf O O Hf O Hf O O O O O Hf Hf Hf O O Hf O O O Hf O Hf O Hf O O O O Hf Hf Hf Hf O Hf O O O Hf O O O O O Hf O Hf O O O O Hf O O O O Hf O O O O O Hf O O Tl O Tl Tl O Tl", "tags": "000101101000011110101101111000110100010111000001100111101000011001010111222211211122221111112221221122221111221112222112212122111112211121222211111111", "positions_angstrom": [[9.705, 2.914, 5.342], [5.353, 4.503, 6.753], [2.316, 9.972, 5.867], [6.152, 3.501, 10.596], [0.91, 6.389, 7.683], [9.173, 6.026, 11.8], [3.894, 0.068, 11.256], [0.956, 6.766, 6.083], [1.568, 7.052, 11.745], [6.154, 0.969, 7.948], [7.594, 1.298, 5.78], [10.492, 2.656, 8.492], [0.578, 3.699, 7.397], [7.635, 8.509, 10.436], [4.75, 2.696, 10.786], [1.654, 7.339, 10.137], [2.53, 10.462, 10.333], [9.18, 1.547, 6.119], [5.083, 10.101, 10.22], [6.654, 5.392, 6.374], [0.15, 6.471, 12.22], [2.188, 9.637, 13.487], [1.204, 1.643, 8.87], [1.096, 3.59, 11.766], [8.172, 7.047, 12.571], [4.599, 1.47, 11.841], [9.08, 4.413, 12.084], [7.882, 5.614, 7.379], [3.874, 9.891, 6.403], [2.011, 6.292, 8.868], [0.738, 6.1, 17.013], [6.398, 6.181, 10.062], [5.508, 2.968, 6.236], [2.585, 5.822, 12.004], [10.183, 0.298, 5.769], [0.75, 9.684, 6.332], [4.953, 0.424, 5.701], [7.715, 7.106, 9.659], [9.308, 1.839, 7.717], [2.313, 4.471, 11.158], [0.001, 10.318, 10.402], [3.702, 3.745, 11.335], [0.666, 5.363, 5.26], [6.073, 1.426, 6.383], [3.725, 6.947, 6.566], [9.153, 5.271, 6.534], [5.13, 4.514, 8.374], [2.054, 4.839, 9.591], [10.024, 3.235, 11.446], [10.303, 4.247, 6.076], [4.221, 5.457, 6.108], [9.875, 3.273, 9.843], [1.198, 0.08, 9.326], [9.011, 9.645, 12.423], [6.323, 4.665, 9.468], [3.804, 10.355, 7.968], [9.684, 1.763, 12.044], [2.442, 7.147, 5.63], [4.506, 8.368, 6.328], [0.769, 9.697, 7.966], [0.193, 8.203, 5.866], [7.752, 8.61, 12.094], [6.443, 9.058, 12.818], [7.91, 7.113, 8.03], [4.909, 0.551, 8.917], [1.869, 8.152, 12.866], [7.689, 4.542, 8.6], [4.326, 1.995, 9.398], [3.37, 6.848, 8.162], [3.598, 9.916, 12.687], [9.027, 6.31, 10.218], [10.156, 0.184, 11.946], [0.899, 6.509, 22.301], [0.89, 2.507, 20.733], [0.898, 5.032, 20.917], [4.397, 1.255, 22.314], [7.91, 8.878, 17.079], [2.636, 10.119, 17.185], [2.648, 5.359, 22.733], [0.929, 2.238, 18.566], [4.474, 3.627, 17.117], [7.895, 0.833, 17.05], [6.146, 3.918, 21.207], [6.149, 0.107, 22.74], [0.895, 1.252, 22.313], [7.895, 10.286, 20.919], [6.122, 1.136, 18.857], [0.82, 3.597, 17.069], [2.632, 8.917, 18.941], [2.649, 4.957, 15.233], [6.173, 4.908, 17.513], [4.342, 2.239, 18.558], [7.897, 6.508, 22.304], [4.393, 7.756, 20.726], [0.897, 10.287, 20.912], [9.614, 4.898, 17.528], [2.645, 2.549, 22.688], [7.892, 2.509, 20.728], [0.953, 0.063, 12.93], [9.618, 10.197, 17.504], [6.149, 7.798, 22.681], [7.896, 1.257, 22.312], [4.398, 10.283, 20.925], [2.647, 3.917, 21.212], [9.624, 6.379, 18.924], [4.408, 0.818, 16.983], [2.63, 1.087, 18.701], [7.917, 6.082, 17.038], [6.146, 9.17, 21.209], [9.646, 9.173, 21.198], [6.136, 10.179, 17.459], [2.671, 4.912, 17.188], [9.641, 1.142, 18.902], [4.397, 6.503, 22.308], [2.64, 7.801, 22.679], [9.639, 2.553, 22.69], [7.892, 7.758, 20.719], [0.898, 7.487, 18.583], [2.631, 3.612, 19.009], [9.648, 5.364, 22.731], [4.396, 5.032, 20.918], [0.821, 0.809, 16.997], [9.647, 7.804, 22.669], [4.393, 7.512, 18.54], [4.393, 2.505, 20.728], [2.645, 9.169, 21.204], [4.533, 6.107, 16.992], [7.892, 3.626, 17.116], [9.621, 8.918, 19.082], [6.156, 8.924, 19.055], [7.897, 7.512, 18.578], [9.648, 0.109, 22.729], [6.147, 5.357, 22.732], [0.747, 8.818, 17.072], [4.469, 8.854, 17.046], [7.881, 2.246, 18.593], [2.642, 0.107, 22.732], [6.162, 6.39, 18.894], [7.896, 5.036, 20.916], [0.899, 7.758, 20.715], [6.144, 2.55, 22.683], [9.645, 3.92, 21.212], [6.172, 3.655, 19.092], [2.438, 9.739, 15.042], [10.408, 7.482, 15.064], [2.649, 6.401, 18.668], [1.944, 2.766, 14.666], [5.924, 0.27, 14.164], [9.636, 3.648, 19.093], [4.275, 6.506, 14.402]]}, "structure_after_r2SCAN": {"cell_angstrom": [10.5, 10.5, 28.0], "elements": "O Si O O O Si Si Si Si O O Si O O Si O O Si O O O Si O O O O O Si Si Si O O O O O Si O Si O Si O O O Si Si O O O Si Si O O Si O Si O O O O O O Si O O Si O O O O O O Si Hf O O Hf O Hf O Hf O O Hf O Hf O O O O O Hf Hf Hf O O Hf O O O Hf O Hf O Hf O O O O Hf Hf Hf Hf O Hf O O O Hf O O O O O Hf O Hf O O O O Hf O O O O Hf O O O O O Hf O O Tl O Tl Tl O Tl", "tags": "000101101000011110101101111000110100010111000001100111101000011001010111222211211122221111112221221122221111221112222112212122111112211121222211111111", "positions_angstrom": [[9.705, 2.914, 5.342], [5.353, 4.503, 6.753], [2.316, 9.972, 5.867], [6.135, 3.497, 10.599], [0.91, 6.389, 7.683], [9.138, 6.021, 11.781], [3.868, 0.044, 11.257], [0.956, 6.766, 6.083], [1.536, 7.035, 11.722], [6.154, 0.969, 7.948], [7.594, 1.298, 5.78], [10.492, 2.656, 8.492], [0.578, 3.699, 7.397], [7.605, 8.516, 10.415], [4.736, 2.681, 10.791], [1.634, 7.337, 10.114], [2.513, 10.451, 10.318], [9.18, 1.547, 6.119], [5.058, 10.088, 10.212], [6.654, 5.392, 6.374], [0.132, 6.412, 12.168], [2.105, 9.614, 13.467], [1.204, 1.643, 8.87], [1.065, 3.589, 11.737], [8.139, 7.054, 12.53], [4.592, 1.443, 11.828], [9.029, 4.405, 12.062], [7.882, 5.614, 7.379], [3.874, 9.891, 6.403], [2.011, 6.292, 8.868], [0.481, 5.944, 16.992], [6.386, 6.175, 10.053], [5.508, 2.968, 6.236], [2.572, 5.82, 11.976], [10.183, 0.298, 5.769], [0.75, 9.684, 6.332], [4.953, 0.424, 5.701], [7.699, 7.111, 9.655], [9.308, 1.839, 7.717], [2.296, 4.462, 11.15], [-0.035, 10.333, 10.372], [3.675, 3.719, 11.326], [0.666, 5.363, 5.26], [6.073, 1.426, 6.383], [3.725, 6.947, 6.566], [9.153, 5.271, 6.534], [5.13, 4.514, 8.374], [2.061, 4.835, 9.576], [9.993, 3.24, 11.43], [10.303, 4.247, 6.076], [4.221, 5.457, 6.108], [9.86, 3.287, 9.822], [1.183, 0.079, 9.329], [8.973, 9.652, 12.386], [6.32, 4.658, 9.473], [3.804, 10.355, 7.968], [9.641, 1.767, 12.005], [2.442, 7.147, 5.63], [4.506, 8.368, 6.328], [0.769, 9.697, 7.966], [0.193, 8.203, 5.866], [7.71, 8.621, 12.076], [6.4, 9.086, 12.778], [7.91, 7.113, 8.03], [4.909, 0.551, 8.917], [1.786, 8.154, 12.816], [7.689, 4.542, 8.6], [4.323, 1.991, 9.391], [3.37, 6.848, 8.162], [3.528, 9.91, 12.686], [9.004, 6.302, 10.199], [10.113, 0.189, 11.919], [0.643, 6.322, 22.265], [0.634, 2.32, 20.697], [0.642, 4.845, 20.881], [4.141, 1.068, 22.278], [7.655, 8.713, 17.053], [2.402, 9.967, 17.183], [2.392, 5.171, 22.697], [0.672, 2.07, 18.531], [4.214, 3.463, 17.074], [7.638, 0.673, 17.015], [5.89, 3.731, 21.171], [5.892, -0.08, 22.704], [0.639, 1.065, 22.277], [7.638, 10.098, 20.883], [5.876, 0.951, 18.843], [0.58, 3.432, 17.025], [2.377, 8.741, 18.91], [2.394, 4.878, 15.22], [5.926, 4.741, 17.487], [4.102, 2.075, 18.526], [7.641, 6.321, 22.268], [4.137, 7.568, 20.69], [0.641, 10.1, 20.876], [9.358, 4.732, 17.502], [2.389, 2.362, 22.652], [7.636, 2.321, 20.692], [0.913, 0.074, 12.882], [9.367, 10.038, 17.472], [5.893, 7.611, 22.645], [7.64, 1.069, 22.276], [4.142, 10.096, 20.888], [2.391, 3.729, 21.176], [9.369, 6.195, 18.9], [4.177, 0.662, 16.958], [2.384, 0.922, 18.672], [7.668, 5.921, 17.008], [5.89, 8.983, 21.173], [9.39, 8.986, 21.162], [5.89, 10.008, 17.461], [2.424, 4.762, 17.192], [9.386, 0.96, 18.871], [4.141, 6.316, 22.272], [2.384, 7.614, 22.642], [9.383, 2.365, 22.654], [7.636, 7.571, 20.683], [0.637, 7.329, 18.558], [2.377, 3.44, 18.96], [9.392, 5.176, 22.695], [4.14, 4.845, 20.882], [0.572, 0.656, 16.966], [9.391, 7.616, 22.632], [4.146, 7.343, 18.526], [4.137, 2.317, 20.692], [2.389, 8.982, 21.168], [4.283, 5.949, 16.983], [7.64, 3.457, 17.087], [9.375, 8.733, 19.029], [5.902, 8.727, 19.024], [7.646, 7.336, 18.548], [9.392, -0.079, 22.693], [5.891, 5.169, 22.696], [0.514, 8.66, 17.031], [4.223, 8.69, 17.031], [7.628, 2.075, 18.561], [2.386, -0.081, 22.696], [5.915, 6.202, 18.873], [7.64, 4.848, 20.88], [0.643, 7.57, 20.679], [5.888, 2.362, 22.646], [9.389, 3.733, 21.176], [5.911, 3.464, 19.043], [2.284, 9.656, 15.027], [10.257, 7.325, 15.07], [2.391, 6.237, 18.645], [1.742, 2.678, 14.698], [5.783, 0.244, 14.199], [9.387, 3.46, 19.044], [4.093, 6.383, 14.486]]}, "run_times": ["melt and quench of 2 cells with the learned potential PET-MAD, 64 runs (150 atoms): 1,851 to 4,333 s each on 4 vCPUs (AMD EPYC, Intel Xeon).", "r²SCAN relaxation, 127 runs (150 atoms): 107 to 1,980 s each on 16 vCPUs (AMD EPYC, Intel Xeon).", "HSE06 single point, 4 runs (150 atoms): 478 to 861 s each on 16 vCPUs (AMD EPYC, Intel Xeon)."]}